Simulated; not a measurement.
{"formula": "Hf2Co3Zn2", "space_group": "C2/m", "property": "magnetic ordering temperature, exchange couplings and magnons", "method": {"name": "r²SCAN linear response, with a classical Monte Carlo", "program": "The DFT code and UppASD 6.0.2"}, "notes": ["These values belong to the calculated collinear order, which may well not be the real one, and another order would have others.", "The spins are turned slightly, with all the electrons free to relax, and the energy is mapped on E = −Σ J e·e over pairs of unit vectors, so a positive J favours parallel spins.", "The Curie–Weiss temperature is much rougher than an ordering temperature, and can have the wrong sign where couplings compete.", "A coupling's neighbours are the number of such pairs that an atom of its first site has, on average.", "An element's sites are numbered as they come in the structure.", "The values leave out spin–orbit coupling.", "The remaining notes are on the crystal's structure and ground state.", "r²SCAN puts the magnetic metals Cr, Fe and Co too low in energy beside many of their compounds, so one that has been made can seem unstable, most of all where that element is among its competing phases.", "r²SCAN can give a metal moments that are too large, or that the real one lacks, and can choose the wrong order."], "caution": "Some of these results are doubtful; see the notes after them.", "structure": {"cell": {"a": 7.494, "b": 4.353, "c": 6.798, "beta": 114.37}, "sites": [["Hf", "4i", 0.2759, 0, 0.8455], ["Co", "2a", 0, 0, 0], ["Co", "4i", 0.4446, 0, 0.3015], ["Zn", "4i", 0.1467, 0, 0.401]], "relaxed_in": "r²SCAN", "starting_structure": "a calculated one from the Alexandria database"}, "values": {"curie_temperature_K": 372, "mean_field_temperature_K": 596, "curie_weiss_temperature_K": 567, "model_keeps_the_order": true, "magnon_bandwidth_meV": 592, "spin_wave_stiffness_meV_Å2": 475, "exchange_stiffness_pJ_per_m": 5.9, "mean_spins_with_what_they_induce_μB": {"Co1": 1.02, "Co2": 1.06}, "chief_couplings": [{"pair": "Co2–Co2", "distance_Å": 2.47, "neighbours": 1, "J_meV": 44.6}, {"pair": "Co2–Co2", "distance_Å": 4.5, "neighbours": 3, "J_meV": -5.2}, {"pair": "Co2–Co2", "distance_Å": 5.01, "neighbours": 2, "J_meV": -8.9}, {"pair": "Co2–Co2", "distance_Å": 5.2, "neighbours": 2, "J_meV": -6.3}, {"pair": "Co1–Co2", "distance_Å": 3.11, "neighbours": 2, "J_meV": 33.8}, {"pair": "Co1–Co2", "distance_Å": 3.13, "neighbours": 4, "J_meV": 34.3}, {"pair": "Co1–Co2", "distance_Å": 5.35, "neighbours": 6, "J_meV": -3.8}]}, "ground_state": {"method": "r²SCAN", "program": "dft", "energy_above_hull_meV_per_atom": 28, "magnetic_order": "ferromagnetic"}, "notes_on_the_results": {"notes": ["In this calculation it is a metal. The moment on Hf (0.31 μB) counts as induced, and not as a spin. Induced moments are by Hirshfeld's partitioning.", "All of one atom's couplings add up to: Co1 +205, Co2 +120 meV. The model fades them out between 12 and 24 Å, and each sum is of the faded ones, though the chief couplings are given whole.", "In the model this order is stable against every small turn, so no spiral, canting or other order lies lower.", "Moments this small change their size as they turn, which the model leaves out, so the temperatures may be wrong by a factor of two or more. Couplings that oppose this order cancel 35% of those that favour it. The Monte Carlo's figure is sensitive to errors in that share.", "The magnons are from linear spin-wave theory without anisotropy. Their stiffness is the geometric mean of three principal values that run from 310 to 1000 meV Å². The higher magnons would be broadened by the electrons' spin flips. The model holds these small moments at a fixed size, so its magnons may be far off.", "The response is on a k-mesh of 960 points, with a smearing of 0.1 eV.", "A metal's distant couplings converge slowly. In our test on 142 metals of up to 16 atoms, by the force theorem, a k-mesh 1.5 times as fine, with the couplings faded out by 36 Å, changed the mean-field temperature by a median 1%. It changed those stiffnesses and magnon speeds that we would give as values by a median 3%, and one in ten by over 14%, and it reversed the order's stability against small turns in 9 of the metals."]}, "run_times": {"this_property": ["r²SCAN single point (7 atoms, 144 k-points, spin-polarised, light settings): 11 s on 4 vCPUs (AMD EPYC).", "r²SCAN single point with exchange couplings (7 atoms, 960 k-points, spin-polarised): 3.6 min on 16 vCPUs (Intel Xeon).", "UppASD, classical Heisenberg Monte Carlo temperature scan with the model's ground state and spin waves (3 spins and 2,551 couplings per cell, supercells of some thousands of spins): 6.7 min on 4 vCPUs (AMD EPYC).", "Together these used 85 vCPU-minutes."]}}